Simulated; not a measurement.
{"formula": "Ti2Cu2Ga3", "space_group": "Cmcm", "property": "relaxed structure and formation energy", "method": {"name": "r²SCAN", "program": "dft", "known_error": "On alloys and other crystals with few anions or none in our tests, it missed measured formation enthalpies by 0.05 eV per atom and volumes by 1.5% on average. Its competing phases and elements may have used any of our builds. Put on one zero, their energies agreed within 0.13 meV per atom in nine of ten, but about one magnetic run in fifty ended in another state."}, "notes": ["A learned potential took the relaxation's first steps, and DFT finished it. No distortion of lower symmetry was looked for, except any that an order of spins or orbitals brings, so the crystal may be unstable against one.", "The hull is built from a list of measured and predicted phases of these elements, in the same method. Most of those were relaxed by a learned potential and then loosely by DFT, which in a few left the potential's cell as it was.", "In our tests the cohesive energies of 22 transition metals missed by 0.4 eV per atom on average, and a compound carries its elements' errors in proportion.", "The states at the Fermi level are averaged over about 0.1 eV.", "A label such as Ti1 counts that element's sites, in the structure's order.", "The formation energy is relative to ω-Ti (lower in r²SCAN than its usual form), fcc Cu and α-Ga.", "Our list of phases has no other structure of this formula, so none was compared."], "caution": "Some of these results are doubtful; see the notes after them.", "structure": {"cell": {"a": 4.084, "b": 18.141, "c": 5.453}, "sites": [["Ti", "4c", 0, 0.0175, 0.25], ["Ti", "4c", 0, 0.8566, 0.25], ["Cu", "8f", 0, 0.2869, 0.0086], ["Ga", "4c", 0, 0.17, 0.25], ["Ga", "8f", 0, 0.4255, 0.012]], "relaxed_in": "r²SCAN", "before_relaxation": {"source": "a calculated one from the Alexandria database", "space_group": "Cmcm", "cell": {"a": 4.134, "b": 18.334, "c": 5.481}, "sites": [["Ti", "4c", 0, 0.017, 0.25], ["Ti", "4c", 0, 0.8571, 0.25], ["Cu", "8f", 0, 0.2868, 0.0078], ["Ga", "4c", 0, 0.1688, 0.25], ["Ga", "8f", 0, 0.4256, 0.0114]]}}, "values": {"formation_energy_eV_per_atom": -0.336, "energy_above_hull_meV_per_atom": 55, "cohesive_energy_eV_per_atom": 4.0, "band_gap_eV": 0.0, "states_at_fermi_level_per_eV_per_atom": 0.42, "unenhanced_sommerfeld_coefficient_mJ_per_K2_per_mol_of_atoms": 0.98, "density_g_per_cm3": 7.1, "volume_Å3_per_atom": 14.43, "magnetic_order": "antiferromagnetic", "kind_of_order_is_decided_in_this_method": false, "net_moment_μB_per_formula_unit": 0.0, "dimensions_of_bonding": 3, "is_polar": false, "nearest_neighbours_Å": {"Cu–Cu": 2.44, "Cu–Ga": 2.5, "Ti–Ga": 2.7}, "neighbours": {"Ti1": "9 Ga (4 at 2.70, 1 at 2.77 and 4 at 2.94 Å) and 3 Ti (2 at 2.80 and 1 at 2.92 Å) [cuboctahedron]", "Ti2": "6 Ga (4 at 2.72 and 2 at 2.77 Å), 6 Cu (4 at 2.74 and 2 at 2.96 Å) and 1 Ti at 2.92 Å", "Cu": "4 Cu (2 at 2.44, 1 at 2.63 and 1 at 2.82 Å), 4 Ga (1 at 2.50, 1 at 2.51 and 2 at 2.60 Å) and 3 Ti (2 at 2.74 and 1 at 2.96 Å)", "Ga1": "6 Cu (2 at 2.50 and 4 at 2.60 Å), 3 Ti at 2.77 Å and 4 Ga at 3.03 Å", "Ga2": "1 Cu at 2.51 Å, 5 Ga at 2.60 to 3.03 Å and 6 Ti (2 at 2.70, 2 at 2.72 and 2 at 2.94 Å) [cuboctahedron]"}, "lowest_mixture_of_other_formulas": [{"formula": "TiCuGa2", "space_group": "P4/mmm", "share_of_atoms": 0.571, "formation_energy_eV_per_atom": -0.4, "structure_is_from": "OQMD"}, {"formula": "TiCuGa", "space_group": "P6_3/mmc", "share_of_atoms": 0.429, "formation_energy_eV_per_atom": -0.379, "structure_is_by_analogy": true}], "energy_above_that_mixture_meV_per_atom": 55}, "notes_on_the_results": {"notes": ["The magnetic order is undecided, since the lowest states are too close to rank with confidence. Only some starts reach its moments, and DFT often gives such a metal moments that the real one lacks, so this one's may not be real."]}, "run_times": {"relaxation_and_ground_state": ["The learned potential PET-MAD, first guess at the structure, which DFT may not use (14 atoms): 14 s on 4 vCPUs (AMD EPYC).", "r²SCAN single point, 4 runs (14 atoms): from 21 s (200 k-points, light settings) to 43 s (60 k-points, spin-polarised) on 4 vCPUs (Intel Xeon), summing to 2.0 min.", "r²SCAN single point, 13 runs: from 15 s (14 atoms, 200 k-points, spin-polarised, light settings) to 2.6 min (28 atoms, 80 k-points, spin-polarised, light settings) on 16 vCPUs (Intel Xeon), summing to 12 min.", "r²SCAN relaxation (14 atoms, 216 k-points, 5 steps): 13 s on 16 vCPUs (Intel Xeon).", "r²SCAN single point with band energies (28 atoms, 240 k-points, bands at 140 k-points, spin-polarised): 2.7 min on 16 vCPUs (Intel Xeon).", "Together these used 4.1 vCPU-hours."]}}